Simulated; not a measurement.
{"material": "amorphous SiO₂/largely crystalline HfO₂ with an oxide layer of 50% La and 50% Sc", "family": "dipole layers between amorphous silica and largely crystalline hafnia", "design": {"dopant": "La", "codopant": "Sc", "share": 50}, "added_cations_1e14_per_cm2": {"La": 3.63, "Sc": 3.63}, "method": "Learned potentials made this structure. NEP89 quenched the two films, and PET-MAD relaxed them, and then, with every mass set to 25 u, melted the middle of the stack at 5000 K, held it at 3200 K for 4.5 ps, cooled it to 1400 K in 9 ps and then to 100 K, and relaxed it. r²SCAN at 500 eV (PAW, Γ point, dipole correction) then relaxed it for up to 12 steps, towards 0.12 eV/Å. Atoms tagged 0 stayed where the potentials put them, and those tagged 2 moved as one body. The undoped stacks' and crystalline oxides' values were calculated beforehand in the DFT code, with the same PAW files. A threshold shift is the vacuum step of a blank, which is the same stack with a layer of HfO₂, less this stack's.", "check_against_measurements": "This method missed its check: for six elements, differences between mean shifts were 0.32 V off, where 0.25 was allowed and predicting no change gives 0.44. That supports a large change's direction, and not its size. The other quantities are unchecked. Measured with Sc alone, in other stacks: −0.05 V for a whole film of its oxide, with fixed charge taken out (Adachi et al., ECS Transactions 11(4), 157, 2007).", "limits": "There is no silicon channel, gate metal or fixed charge, and the layer was put at the interface by hand. The potentials have no explicit long-range electrostatics. PET-MAD's energies favour large dipoles more than r²SCAN's do, so it probably exaggerates differences between layers. The slab's free faces can set its gap. The melt's height is fixed by an assumed volume for each oxide, which the added thickness mostly repeats.", "note": "This is one small glass. Its step scatters from glass to glass by 0.6 to 1.2 V, depending on the layer, so only the mean of many is a prediction. A state's shares are as the DFT code divides it among the atoms, and another division would give other shares.", "zero_of_the_shifts": "The blank only adds HfO₂ to HfO₂, which should shift nothing, yet its vacuum step lies 0.26 ± 0.05 V from that of the stack with no layer, for an unknown cause. So the zero of these shifts is unsure by about that much, and those from the blank were mostly more negative than the measured ones.", "threshold_shift_of_all_cells_V": {"mean": -0.437, "standard_error": 0.065, "cells": 128, "mean_from_the_stack_with_no_layer": -0.172}, "r2SCAN": {"vacuum_step_hafnia_less_silica_eV": -0.319, "slab_gap_eV": 4.282, "highest_filled_state_shares": {"O": 0.94, "Si": 0.0, "Hf": 0.04, "La": 0.01, "Sc": 0.01}, "lowest_empty_state_shares": {"O": 0.4, "Si": 0.01, "Hf": 0.49, "La": 0.05, "Sc": 0.05}, "threshold_shift_V": -1.303, "largest_force_left_eV_per_angstrom": 0.119, "dopants": {"La": {"effective_coordination_number": 5.17, "oxygen_bond_angstrom": 2.429, "share_of_its_oxygens_on_Si": 0.33, "share_of_its_oxygens_on_Hf": 0.67}, "Sc": {"effective_coordination_number": 4.97, "oxygen_bond_angstrom": 2.092, "share_of_its_oxygens_on_Si": 0.05, "share_of_its_oxygens_on_Hf": 0.89}}, "Si_O_Si_bridges": 46, "oxygens_on_one_Si": 5, "O_O_bonds": 0}, "structure_from_the_learned_potentials": {"cell_angstrom": [10.5, 10.5, 29.0], "elements": "O Si O Si O O O Si Si Si Si O O O O O O O Si O O O O O O O O Si Si O O O Si Si Si Si O O O O O Si O Si Si O O Si O O O Si Si Si O O Si O O O O O O O O O O Si Si O O Si O O O O Hf O Hf O Hf O O O O O O O Hf O O O O Hf O Hf Hf Hf Hf Hf O O O O O O O O Hf Hf O O O O O O O O Hf Hf O O Hf O Hf O O Hf O Hf O Hf O O Hf O Hf O Hf Hf O Hf O O La O Sc O O O O O O O La La O O La O Sc O Sc Sc", "tags": "11100011011101111000110011011101001011001111000111100000000100000100000112211211111112122112122122112222121111211122211212222222211211212212112211111111111111111111", "positions_angstrom": [[7.802, 5.826, 12.112], [0.504, 4.246, 13.724], [6.239, 2.705, 9.43], [8.991, 2.382, 6.363], [5.299, 9.043, 7.262], [9.316, 6.219, 5.277], [6.64, 6.348, 15.446], [8.23, 0.768, 11.858], [4.609, 7.704, 7.845], [1.843, 5.183, 11.29], [5.046, 3.385, 10.232], [3.822, 2.285, 10.432], [9.418, 9.768, 7.624], [2.986, 10.461, 13.387], [6.927, 5.524, 9.649], [3.137, 6.171, 11.495], [4.457, 4.804, 9.618], [3.86, 3.095, 8.15], [1.38, 1.75, 6.722], [6.755, 5.609, 5.269], [8.588, 0.678, 15.975], [4.411, 7.594, 9.433], [10.026, 8.776, 5.276], [5.055, 3.831, 6.01], [5.754, 4.069, 11.585], [8.236, 1.199, 10.255], [8.08, 2.36, 7.717], [4.171, 7.325, 11.006], [9.49, 6.022, 11.725], [9.32, 7.707, 12.042], [10.437, 7.407, 7.475], [6.969, 10.432, 12.479], [5.292, 5.45, 5.943], [2.692, 6.386, 6.294], [2.898, 1.19, 9.478], [8.342, 5.941, 8.903], [5.592, 6.834, 11.636], [9.4, 5.583, 10.072], [0.071, 2.704, 6.635], [8.96, 0.892, 5.658], [1.962, 4.452, 9.821], [2.599, 9.874, 11.953], [0.683, 6.268, 11.491], [10.223, 8.941, 11.456], [9.948, 10.167, 6.126], [8.339, 5.241, 7.462], [8.464, 3.611, 5.444], [7.371, 1.64, 8.985], [9.549, 10.306, 11.946], [1.223, 8.961, 12.113], [10.495, 2.956, 14.551], [4.161, 2.634, 6.628], [5.199, 0.071, 7.777], [8.218, 5.172, 5.843], [0.951, 0.298, 6.124], [2.693, 2.35, 5.956], [10.4, 7.28, 5.844], [2.547, 5.174, 7.387], [3.906, 0.121, 8.755], [10.344, 8.77, 9.849], [8.208, 7.57, 8.744], [5.4, 6.366, 7.31], [3.919, 6.022, 5.26], [6.625, 0.3, 8.485], [1.715, 1.569, 8.285], [2.233, 0.359, 10.706], [4.995, 1.237, 6.651], [9.597, 8.398, 8.474], [3.162, 4.442, 8.715], [3.12, 7.67, 7.188], [1.366, 6.71, 5.442], [6.524, 5.54, 11.211], [3.776, 2.8, 18.419], [1.865, 9.758, 23.736], [1.866, 6.26, 23.74], [9.24, 4.43, 17.065], [7.024, 4.36, 19.726], [1.863, 2.758, 23.736], [9.201, 2.584, 16.025], [0.556, 6.166, 19.844], [9.475, 1.066, 19.484], [5.557, 9.851, 20.09], [4.144, 3.341, 15.514], [5.581, 6.095, 20.124], [6.456, 4.468, 17.844], [4.27, 4.511, 21.727], [2.54, 0.57, 16.623], [9.52, 4.516, 21.726], [3.016, 8.009, 23.312], [5.594, 0.837, 15.496], [10.483, 9.804, 20.102], [9.523, 8.008, 21.727], [1.623, 4.071, 12.48], [3.012, 1.009, 23.309], [6.791, 1.011, 21.923], [4.66, 1.191, 19.555], [0.43, 9.758, 22.207], [5.681, 6.26, 22.211], [5.185, 8.015, 19.361], [10.074, 7.903, 19.338], [9.517, 1.015, 21.724], [1.545, 4.511, 21.922], [9.556, 9.762, 23.675], [9.554, 2.763, 23.676], [8.51, 5.633, 19.285], [9.558, 6.26, 23.682], [9.041, 7.522, 17.674], [3.657, 6.198, 14.907], [4.907, 7.307, 16.117], [10.142, 4.268, 18.921], [6.795, 4.512, 21.921], [8.478, 2.938, 19.483], [0.541, 2.701, 20.01], [7.26, 3.032, 15.622], [4.266, 1.01, 21.726], [7.117, 6.26, 23.74], [4.307, 9.761, 23.684], [2.817, 0.417, 19.172], [6.848, 10.391, 16.894], [8.262, 1.011, 23.308], [0.706, 8.759, 17.882], [4.307, 6.258, 23.68], [8.266, 8.009, 23.311], [1.55, 8.01, 21.92], [3.013, 4.508, 23.31], [7.114, 2.762, 23.738], [6.797, 8.009, 21.922], [5.677, 2.761, 22.21], [7.116, 9.759, 23.737], [2.618, 9.334, 17.826], [5.666, 2.868, 20.202], [5.678, 9.759, 22.211], [8.339, 10.302, 18.438], [2.916, 8.495, 15.983], [0.427, 2.761, 22.207], [3.278, 7.791, 19.067], [8.264, 4.511, 23.31], [1.541, 1.01, 21.92], [2.89, 4.738, 16.023], [0.429, 6.261, 22.211], [10.31, 1.88, 17.72], [7.721, 6.022, 17.124], [4.272, 8.016, 21.729], [4.304, 2.76, 23.679], [6.284, 2.235, 13.715], [4.912, 9.257, 17.449], [1.967, 1.968, 18.033], [1.24, 5.195, 14.839], [6.019, 1.34, 18.081], [3.871, 5.768, 17.407], [6.249, 7.205, 17.861], [3.734, 8.747, 11.616], [8.249, 2.124, 12.719], [7.613, 8.844, 15.86], [1.71, 7.511, 14.177], [7.185, 8.211, 13.678], [1.546, 4.177, 17.806], [5.138, 8.641, 14.601], [3.15, 5.147, 19.478], [9.781, 5.07, 13.069], [5.517, 2.907, 16.899], [10.34, 8.37, 14.901], [3.875, 10.234, 15.189], [9.562, 9.184, 16.423]]}, "structure_after_r2SCAN": {"cell_angstrom": [10.5, 10.5, 29.0], "elements": "O Si O Si O O O Si Si Si Si O O O O O O O Si O O O O O O O O Si Si O O O Si Si Si Si O O O O O Si O Si Si O O Si O O O Si Si Si O O Si O O O O O O O O O O Si Si O O Si O O O O Hf O Hf O Hf O O O O O O O Hf O O O O Hf O Hf Hf Hf Hf Hf O O O O O O O O Hf Hf O O O O O O O O Hf Hf O O Hf O Hf O O Hf O Hf O Hf O O Hf O Hf O Hf Hf O Hf O O La O Sc O O O O O O O La La O O La O Sc O Sc Sc", "tags": "11100011011101111000110011011101001011001111000111100000000100000100000112211211111112122112122122112222121111211122211212222222211211212212112211111111111111111111", "positions_angstrom": [[7.851, 5.809, 12.071], [0.614, 4.222, 13.603], [6.274, 2.669, 9.486], [8.991, 2.382, 6.363], [5.299, 9.043, 7.262], [9.316, 6.219, 5.277], [6.779, 6.397, 15.149], [8.353, 0.809, 11.763], [4.609, 7.704, 7.845], [1.9, 5.201, 11.246], [5.059, 3.385, 10.219], [3.831, 2.29, 10.414], [9.418, 9.768, 7.624], [3.008, 10.52, 13.285], [6.932, 5.519, 9.635], [3.175, 6.205, 11.436], [4.474, 4.8, 9.592], [3.86, 3.095, 8.15], [1.38, 1.75, 6.722], [6.755, 5.609, 5.269], [8.706, 0.706, 15.717], [4.444, 7.598, 9.42], [10.026, 8.776, 5.276], [5.055, 3.831, 6.01], [5.759, 4.096, 11.563], [8.382, 1.184, 10.152], [8.08, 2.36, 7.717], [4.219, 7.356, 10.991], [9.537, 5.986, 11.668], [9.364, 7.674, 11.938], [10.437, 7.407, 7.475], [7.033, 10.539, 12.318], [5.292, 5.45, 5.943], [2.692, 6.386, 6.294], [2.901, 1.202, 9.462], [8.342, 5.941, 8.903], [5.639, 6.855, 11.608], [9.434, 5.558, 10.022], [0.071, 2.704, 6.635], [8.96, 0.892, 5.658], [1.962, 4.458, 9.789], [2.623, 9.896, 11.884], [0.726, 6.261, 11.444], [10.284, 8.915, 11.413], [9.948, 10.167, 6.126], [8.339, 5.241, 7.462], [8.464, 3.611, 5.444], [7.4, 1.624, 8.979], [9.611, 10.274, 11.91], [1.292, 8.924, 12.028], [10.692, 2.892, 14.391], [4.161, 2.634, 6.628], [5.199, 0.071, 7.777], [8.218, 5.172, 5.843], [0.951, 0.298, 6.124], [2.693, 2.35, 5.956], [10.4, 7.28, 5.844], [2.547, 5.174, 7.387], [3.906, 0.121, 8.755], [10.4, 8.768, 9.805], [8.208, 7.57, 8.744], [5.4, 6.366, 7.31], [3.919, 6.022, 5.26], [6.625, 0.3, 8.485], [1.715, 1.569, 8.285], [2.205, 0.372, 10.657], [4.995, 1.237, 6.651], [9.597, 8.398, 8.474], [3.162, 4.442, 8.715], [3.12, 7.67, 7.188], [1.366, 6.71, 5.442], [6.55, 5.548, 11.201], [3.973, 2.861, 18.165], [2.159, 9.848, 23.407], [2.16, 6.35, 23.412], [9.434, 4.476, 16.81], [7.268, 4.452, 19.42], [2.157, 2.847, 23.408], [9.344, 2.597, 15.816], [0.802, 6.248, 19.536], [9.67, 1.106, 19.187], [5.817, 9.931, 19.768], [4.343, 3.367, 15.231], [5.848, 6.18, 19.811], [6.683, 4.565, 17.554], [4.564, 4.6, 21.398], [2.691, 0.597, 16.412], [9.813, 4.605, 21.397], [3.309, 8.098, 22.983], [5.738, 0.867, 15.264], [10.734, 9.88, 19.775], [9.817, 8.097, 21.398], [1.742, 4.052, 12.388], [3.306, 1.098, 22.98], [7.084, 1.1, 21.595], [4.884, 1.263, 19.271], [0.723, 9.848, 21.878], [5.974, 6.349, 21.882], [5.399, 8.086, 19.08], [10.244, 7.954, 19.055], [9.81, 1.104, 21.395], [1.839, 4.6, 21.593], [9.85, 9.852, 23.346], [9.848, 2.852, 23.348], [8.742, 5.75, 19.022], [9.852, 6.349, 23.354], [9.235, 7.571, 17.38], [3.782, 6.216, 14.638], [5.041, 7.324, 15.856], [10.361, 4.372, 18.652], [7.088, 4.601, 21.592], [8.736, 3.03, 19.197], [0.824, 2.786, 19.678], [7.418, 3.09, 15.412], [4.56, 1.099, 21.398], [7.411, 6.349, 23.411], [4.601, 9.85, 23.356], [3.043, 0.463, 18.933], [6.978, 10.425, 16.653], [8.555, 1.1, 22.98], [0.882, 8.782, 17.584], [4.601, 6.347, 23.351], [8.56, 8.099, 22.982], [1.844, 8.099, 21.592], [3.306, 4.597, 22.982], [7.407, 2.851, 23.409], [7.091, 8.098, 21.594], [5.97, 2.851, 21.882], [7.41, 9.848, 23.408], [2.779, 9.38, 17.618], [5.926, 2.95, 19.878], [5.972, 9.848, 21.883], [8.519, 10.326, 18.186], [3.078, 8.51, 15.787], [0.721, 2.85, 21.879], [3.497, 7.803, 18.782], [8.558, 4.6, 22.981], [1.835, 1.099, 21.591], [3.067, 4.733, 15.759], [0.723, 6.35, 21.882], [10.5, 1.844, 17.432], [7.903, 6.113, 16.806], [4.566, 8.105, 21.401], [4.597, 2.849, 23.35], [6.389, 2.318, 13.533], [5.072, 9.329, 17.192], [2.139, 2.022, 17.821], [1.331, 5.212, 14.686], [6.238, 1.431, 17.802], [4.099, 5.738, 17.108], [6.429, 7.273, 17.556], [3.784, 8.791, 11.558], [8.423, 2.173, 12.592], [7.752, 8.859, 15.662], [1.788, 7.523, 14.07], [7.327, 8.294, 13.496], [1.745, 4.221, 17.512], [5.26, 8.69, 14.381], [3.365, 5.195, 19.201], [9.843, 4.983, 12.962], [5.7, 3.009, 16.672], [10.376, 8.419, 14.63], [4.02, 10.277, 15.012], [9.703, 9.265, 16.186]]}, "run_times": ["melt and quench of 2 cells with the learned potential PET-MAD, 64 runs (164 atoms): 2,180 to 5,998 s each on 4 vCPUs (AMD EPYC, Intel Xeon).", "r²SCAN relaxation, 128 runs (164 atoms): 141 to 934 s each on 16 vCPUs (AMD EPYC, Intel Xeon).", "HSE06 single point, 4 runs (164 atoms): 595 to 769 s each on 16 vCPUs (AMD EPYC, Intel Xeon)."]}